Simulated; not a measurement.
{"material": "amorphous Ge₄₂Se₃₀S₂₈", "nominal_atomic_percent": {"Ge": 42.0, "S": 28.0, "Se": 30.0}, "how_its_cells_were_made": "A learned potential (a NEP) cooled 6 melts of about 100 atoms (starting temperature 1200 K) at 0.7 K/ps, under 0.3 GPa, and another, PET-MAD, annealed them. VASP, in r²SCAN+rVV10 without spin, then relaxed each glass's atoms and volume at 0 K. The melts were cooled under a load, which was chosen to bring six trial glasses near their measured densities. So fast a quench leaves more disorder than a real glass has, and the composition may really crystallise or unmix.", "cell": "Number 6 of 6. One cell's values scatter about the glass's.", "atoms_in_the_cell": {"Ge": 42, "S": 28, "Se": 30}, "structure": {"method": "A learned potential's quench, last relaxed in r²SCAN+rVV10 by our DFT code.", "cubic_cell_side_angstrom": 13.807, "positions_angstrom": {"Ge": [[2.98, 5.51, 12.13], [9.71, 4.12, 0.75], [0.42, 9.44, 1.75], [8.87, 7.12, 2.96], [11.72, 12.66, 6.75], [13.45, 11.62, 9.54], [10.75, 5.04, 8.72], [10.66, 8.91, 11.36], [9.44, 2.78, 11.3], [9.67, 0.39, 4.55], [11.05, 9.59, 3.24], [13.12, 9.44, 12.28], [3.12, 8.87, 12.36], [6.35, 1.11, 11.5], [9.17, 13.2, 1.38], [3.66, 3.97, 8.6], [5.09, 9.12, 6.25], [9.84, 6.57, 12.04], [5.02, 1.25, 8.13], [0.72, 1.52, 13.29], [0.52, 4.73, 8.0], [3.83, 4.37, 4.62], [6.13, 4.55, 0.44], [0.44, 12.88, 4.29], [9.07, 4.63, 3.15], [2.75, 3.53, 1.78], [1.65, 11.99, 13.08], [3.31, 11.01, 3.79], [6.79, 10.13, 3.3], [3.54, 5.68, 6.79], [9.0, 12.49, 11.3], [12.23, 8.38, 7.92], [11.77, 2.64, 6.65], [1.72, 10.81, 7.15], [5.95, 12.16, 8.45], [11.56, 6.53, 5.47], [12.35, 6.59, 1.77], [12.64, 1.71, 2.46], [6.65, 10.08, 11.07], [4.95, 1.53, 3.42], [11.21, 1.17, 12.47], [6.34, 7.08, 12.07]], "S": [[11.37, 5.1, 3.4], [4.87, 13.56, 9.89], [5.41, 5.03, 11.97], [9.79, 5.61, 6.85], [0.96, 3.56, 0.48], [12.53, 10.29, 0.68], [7.84, 11.33, 9.21], [13.13, 2.11, 11.68], [5.82, 3.39, 4.49], [11.19, 5.16, 13.17], [0.13, 9.47, 9.2], [10.89, 2.16, 0.87], [6.8, 10.37, 5.55], [2.9, 7.39, 10.75], [10.42, 8.02, 1.49], [9.76, 8.17, 4.78], [2.93, 10.86, 11.46], [2.5, 3.95, 10.49], [9.57, 12.66, 6.16], [1.47, 11.35, 2.54], [6.94, 7.88, 10.15], [13.13, 4.25, 5.99], [13.57, 0.16, 0.95], [6.14, 13.66, 6.78], [9.09, 5.08, 10.31], [11.43, 2.91, 8.86], [8.07, 6.63, 13.44], [11.42, 12.29, 8.9]], "Se": [[13.09, 11.05, 5.65], [7.79, 0.54, 3.14], [1.93, 8.1, 0.55], [13.14, 0.75, 6.54], [13.04, 11.92, 11.83], [3.32, 8.83, 4.68], [5.23, 8.59, 13.48], [10.14, 8.83, 9.06], [6.59, 7.83, 2.82], [2.39, 2.48, 3.92], [7.07, 12.93, 12.78], [8.85, 10.11, 12.43], [2.52, 0.38, 12.34], [5.96, 3.29, 8.81], [2.89, 1.98, 7.46], [9.71, 2.55, 5.51], [5.07, 11.45, 2.3], [4.62, 2.41, 0.83], [8.73, 10.82, 2.2], [12.69, 6.25, 9.36], [11.36, 13.37, 3.12], [8.28, 1.26, 9.88], [5.63, 6.86, 6.77], [2.82, 12.64, 5.44], [7.92, 2.93, 13.35], [1.5, 6.79, 6.88], [3.35, 5.66, 2.6], [4.39, 10.3, 8.24], [1.44, 12.76, 8.63], [13.53, 8.15, 3.6]]}}, "density": {"method": "The volume that VASP's r²SCAN+rVV10 gave after the learned potential's quench.", "known_error": "It was about 4% under the measured density in 32 chalcogenide glasses and films.", "g_per_cm3": 3.99}, "thermal_conductivity": {"method": "Calculated by the harmonic theory of Allen and Feldman, in r²SCAN+rVV10 without spin, by our plane-wave PAW DFT code. That relaxed the cell's atoms again at its volume, to 0.003 eV/Å, and found its force constants by perturbation theory, at 300 eV and Γ. They were interpolated to 4×4×4 wavevectors, with the long-ranged forces of the Born charges. A mode's diffusivity sums its couplings to the others by the heat flux, and we gave that sum's delta function a Gaussian's standard deviation of 0.49 meV, which is four spacings of the lower half of the modes. The modes have Bose–Einstein statistics, and the structure is frozen at every temperature. Anharmonicity, the long free paths of sound waves, any electrons' heat and a film's interfaces are left out.", "known_error": "It usually reads low, and it failed its check on changes. For about 35 chalcogenide glasses and films at room temperature, it gave a median of about 0.75 of the measured value, and 0.6 to 1.15 for eight in ten. Most bulk selenides read about 0.7, as did Ge₂Sb₂Te₅, the best-measured film, while one laboratory's films and two Te-rich glasses mostly read high. It followed the changes among bulk Ge–Ga–Se glasses, but among like tellurides it did worse than assuming none. Other temperatures are unchecked, and many such glasses soften or crystallise below 600 K.", "at_300_k_w_per_m_k": 0.205, "along_x_y_and_z_at_300_k_w_per_m_k": [0.19, 0.233, 0.193], "by_temperature_w_per_m_k": {"100 K": 0.175, "150 K": 0.191, "200 K": 0.199, "250 K": 0.203, "300 K": 0.205, "400 K": 0.208, "500 K": 0.209, "600 K": 0.209}}, "dielectric_response": {"method": "Perturbation theory in r²SCAN+rVV10 by our DFT code, on one shifted k-point, with the ions' part from the harmonic modes at Γ. One soft mode can dominate that part in a cell.", "known_error": "These weren't checked against measurements, and defect levels in a quenched cell's gap can inflate them. In 99 chalcogenide cells the electronic constant was a median 6% above that of a method in VASP, and the static one 9%.", "electronic_dielectric_constant": 7.57, "static_dielectric_constant": 15.3, "mean_born_charges_e": {"Ge": 2.39, "S": -1.88, "Se": -1.59}}, "run_times": ["r²SCAN+rVV10 relaxation, perturbation theory with a field and Allen–Feldman sums in our DFT code (100 atoms): 690 s on 16 vCPUs (AMD EPYC)."]}